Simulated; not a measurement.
{"formula": "KEuSiS4", "space_group": "P2_1", "property": "electric field gradients and quadrupole couplings", "method": {"name": "r²SCAN", "program": "dft", "known_error": "In our tests on 74 crystals, none a known magnet or with a U, 83 quadrupole couplings lay typically 10% from the measured ones, but small ones can be far off, and in four salts with nearly degenerate d orbitals Fe's Mössbauer splittings were mostly 1.6 to 3 times too large."}, "notes": ["The gradients are for atoms at rest. Vzz is the tensor's principal value of largest size. A coupling is the size of eQVzz/h, for the isotope's tabulated quadrupole moment Q (Stone, IAEA, INDC(NDS)-0833, 2021). A site's number counts its element's sites in the structure's order.", "Spin–orbit coupling is left out, which can move the gradients at and beside Eu. In our tests it moved some heavy elements' by next to nothing, and Bi's in Bi₂Se₃ by over half.", "The gradients are those of the magnetic state, whose order, uneven filling of the orbitals or slight distortion can give a site a gradient or an asymmetry that the structure's symmetry forbids. Where it makes a site's atoms differ, the largest is given. An NQR line leaves out the hyperfine field of that order, which would split it.", "The remaining notes are on the crystal's structure and ground state.", "r²SCAN puts Eu's filled 4f levels too high, which narrows the gap of a compound of divalent Eu or closes it, and its volume can be 5% too small. It also binds trivalent Eu too weakly, by about 0.6 eV for each Eu atom beyond its usual error, in our test against measurement.", "Beside the open 4f shell of trivalent Ce, Eu or Yb, the gap in r²SCAN usually opens at the 4f levels, and was 4 to 8 times too narrow in our tests on five oxides.", "r²SCAN can choose the wrong magnetic order, or give one to a crystal that really has none."], "caution": "Some of these results are doubtful; see the notes after them.", "structure": {"cell": {"a": 6.569, "b": 6.721, "c": 8.583, "beta": 107.27}, "sites": [["K", "2a", 0.2308, 0, 0.4341], ["Eu", "2a", 0.2665, 0.0304, 0.9449], ["Si", "2a", 0.2822, 0.482, 0.1807], ["S", "2a", 0.0856, 0.4328, 0.9378], ["S", "2a", 0.0894, 0.4787, 0.3373], ["S", "2a", 0.4833, 0.7539, 0.772], ["S", "2a", 0.4654, 0.7469, 0.2064]], "relaxed_in": "r²SCAN", "starting_structure": "a measured one from the Crystallography Open Database"}, "values": {"sites": {"K": {"Vzz_1e21_V_per_m2": 0.87, "asymmetry": 0.41, "Vzz_axis": "at 47° to its shortest bond (to S)", "isotope": "39K", "quadrupole_coupling_size_MHz": 1.27, "highest_NQR_line_MHz": 0.652}, "Eu": {"Vzz_1e21_V_per_m2": null}, "Si": {"Vzz_1e21_V_per_m2": -0.89, "asymmetry": 0.53}, "S1": {"Vzz_1e21_V_per_m2": 7.71, "asymmetry": 0.3, "isotope": "33S", "quadrupole_coupling_size_MHz": 12.9, "highest_NQR_line_MHz": 6.56}, "S2": {"Vzz_1e21_V_per_m2": 9.08, "asymmetry": 0.28, "isotope": "33S", "quadrupole_coupling_size_MHz": 15.2, "highest_NQR_line_MHz": 7.72}, "S3": {"Vzz_1e21_V_per_m2": 7.87, "asymmetry": 0.11, "isotope": "33S", "quadrupole_coupling_size_MHz": 13.2, "highest_NQR_line_MHz": 6.62}, "S4": {"Vzz_1e21_V_per_m2": 8.04, "asymmetry": 0.26, "isotope": "33S", "quadrupole_coupling_size_MHz": 13.5, "highest_NQR_line_MHz": 6.82}}}, "ground_state": {"method": "r²SCAN", "program": "dft", "energy_above_hull_meV_per_atom": 0, "magnetic_order": "ferromagnetic", "kind_of_order_is_decided_in_this_method": false}, "notes_on_the_results": {"notes": ["In 10²¹ V/m², Vzz comes out as −3.56 (asymmetry 0.90) at Eu. That isn't given as a value, since the f shell isn't half full, and this calculation can't be relied on for which of its orbitals are filled.", "Where the asymmetry is near 1, Vzz's sign and axis say little.", "The remaining notes are on the crystal's structure and ground state.", "Its Eu has a moment of about 6 μB, which marks it as trivalent, or nearly so. The real trivalent ion has no moment in its ground state, since its orbital moment, which is left out here, cancels its spin. r²SCAN also puts its one empty majority-spin 4f level at or just above the Fermi level, which closes any real gap or makes it far too narrow.", "The magnetic order is undecided, since the lowest states are too close to rank with confidence."]}, "run_times": {"this_property": ["r²SCAN single point with electric field gradients, 2 runs (14 atoms, spin-polarised): 96 s (240 k-points) and 3.2 min (528 k-points) on 16 vCPUs (AMD EPYC)."]}}